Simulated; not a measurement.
{"formula": "Rb2NiBr2Cl2", "space_group": "Cmmm", "property": "Bader charges", "method": {"name": "r²SCAN+U+rVV10 (U = 2.4 eV on Ni), with Bader's analysis of the density", "program": "our DFT code", "known_error": "In our tests on over 100 crystals, our DFT code's and VASP's mean charges of an element differed by 0.01 e in the median, and by about 0.3 e at most, in perchlorates, where our DFT code's match a calculation with all the electrons."}, "notes": ["A Bader charge is not an oxidation state: in a salt it's usually smaller, and in an alloy it also counts how the atoms share the space.", "Our own script averages the atoms' charges, and gives any maximum of the density on a bond between two like atoms of a non-metal or metalloid to those atoms.", "The remaining notes are on the crystal's structure and ground state.", "In our tests on five chlorides and bromides, the gap in r²SCAN with a U was up to 1.5 eV too narrow.", "r²SCAN+U+rVV10 can choose the wrong magnetic order, or give one to a crystal that really has none."], "values": {"mean_charges_e": {"Rb": 0.86, "Ni": 1.04, "Br": -0.65, "Cl": -0.72}, "mean_basin_volumes_Å3": {"Rb": 27.4, "Ni": 16.6, "Br": 40.3, "Cl": 33.0}}, "structure": {"cell": {"a": 9.976, "b": 11.123, "c": 4.267}, "sites": [["Rb", "4e", 0.25, 0.25, 0], ["Ni", "2c", 0.5, 0, 0.5], ["Br", "4h", 0.2541, 0, 0.5], ["Cl", "4j", 0, 0.2919, 0.5]], "relaxed_in": "r²SCAN+U+rVV10 (U = 2.4 eV on Ni)", "starting_structure": "a calculated one, made by putting other elements into a structure from the Materials Project or the Crystallography Open Database and relaxing it with the learned potential PET-OMat"}, "ground_state": {"method": "r²SCAN+U+rVV10", "program": "our DFT code", "energy_above_hull_meV_per_atom": 147, "magnetic_order": "antiferromagnetic"}, "notes_on_the_results": {"notes": ["The basins leave out 8% of the cell, where the density is under 0.001 electrons per bohr³."]}, "run_times": {"this_property": ["Our DFT code, r²SCAN+U+rVV10 single point with Bader charges (14 atoms, 96 k-points, spin-polarised): 32 s on 16 vCPUs (Intel Xeon)."]}}